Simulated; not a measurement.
{"formula": "Rb3Cu2HgF9", "space_group": "C2", "property": "magnetic ground state among collinear orders", "method": {"name": "r²SCAN+U (U = 3 eV on Cu)", "program": "dft", "known_error": "It can choose the wrong order, or give one to a crystal that really has none, and on three antiferromagnets of divalent Cu in our tests, r²SCAN with a U made the strongest coupling 1.3 to 1.9 times the measured one. Its competing phases and elements may have used any of our builds. Put on one zero, their energies agreed within 0.13 meV per atom in nine of ten, but about one magnetic run in fifty ended in another state."}, "notes": ["The moments are spins alone, and a site's is that within a sphere whose radius is about 0.4 of its atom's shortest bond.", "A label such as F5 counts that element's sites, in the structure's order.", "The values with spin–orbit coupling rest on a further run, with no atom moved and the spins started along c. All the others leave it out.", "In our tests on five chlorides and bromides, the gap in r²SCAN with a U was up to 1.5 eV too narrow. We have tested no fluoride, whose gap may be several eV too narrow.", "With a U, an order of the d orbitals can distort a crystal far more than it really does."], "caution": "Some of these results are doubtful; see the notes after them.", "values": {"magnetic_order": "antiferromagnetic", "kind_of_order_is_decided_in_this_method": true, "net_moment_μB_per_formula_unit": 0.0, "site_moments_μB": {"Cu": [0.79, -0.79], "F5": [0.05, -0.05], "F3": [0.04, -0.04], "F4": [0.04, -0.04]}, "with_spin_orbit": {"sizes_of_spin_moments_μB": {"Cu": 0.79}}, "without_it_on_the_same_k_points": {"sizes_of_spin_moments_μB": {"Cu": 0.79}}, "list_of_orders": [{"order": "the ground state's order (spins opposed in all of the Cu–Cu pairs at 4.02 Å, none at 4.22 Å and 1/3 at 6.16 Å)", "energy_meV_per_magnetic_atom": -12.5}, {"order": "spins opposed in all of the Cu–Cu pairs at 4.02 Å, none at 4.22 Å and 2/3 at 6.16 Å", "energy_meV_per_magnetic_atom": -11.8}, {"order": "spins opposed in all of the Cu–Cu pairs at 4.02 Å, all at 4.22 Å and all at 6.16 Å", "energy_meV_per_magnetic_atom": -7.0}, {"order": "spins opposed in all of the Cu–Cu pairs at 4.02 Å, all at 4.22 Å and none at 6.16 Å", "energy_meV_per_magnetic_atom": -6.8}, {"order": "parallel spins", "energy_meV_per_magnetic_atom": 0}]}, "structure": {"cell": {"a": 10.263, "b": 6.065, "c": 7.396, "beta": 91.48}, "sites": [["Rb", "2a", 0, 0, 0], ["Rb", "4c", 0.1683, 0.4871, 0.6694], ["Cu", "4c", 0.162, 0.4937, 0.1552], ["Hg", "2b", 0, 0.9781, 0.5], ["F", "2a", 0, 0.5069, 0], ["F", "4c", 0.0823, 0.2367, 0.3223], ["F", "4c", 0.0871, 0.712, 0.3111], ["F", "4c", 0.1832, 0.9886, 0.6856], ["F", "4c", 0.2392, 0.2827, 0.0028]], "relaxed_in": "r²SCAN+U (U = 3 eV on Cu)", "starting_structure": "a calculated one from the Alexandria database"}, "ground_state": {"method": "r²SCAN+U", "program": "dft", "energy_above_hull_meV_per_atom": 10}, "notes_on_the_results": {"notes": ["By their coarse meshes of k-points, the list's energies can be several meV off.", "The crystal's relaxation began in space group P-3m1 with 15 atoms in the primitive cell, and didn't keep that symmetry.", "Spins are opposed in all of the Cu–Cu pairs at 3.99 Å and in none at 4.24 Å. The spins form alternating (012) layers, 1.6 Å apart. The pairs that F bridges at over 140° are Cu–F–Cu at 3.99 Å (175°), all opposed; and Cu–F–Cu at 4.24 Å (173°), all parallel.", "This is the lowest state found from ten collinear starts. The list's distances and energies, per Cu, are from rougher runs with fewer k-points, on the structure relaxed from parallel spins. With the two compared states relaxed and with the full k-points, this state lies 13.2 meV per Cu below parallel spins. The list leaves out further states, from −1.2 up.", "The electrons with a U may settle in several states, and this is the lowest that a search found in this cell. The orbitals with a U have less symmetry than the starting structure, and the atoms were free to follow. A run that starts from free atoms' orbitals, with high parallel spins, ends instead in a metal. That lies 35 meV per atom above the lowest state that a search of the orbitals finds, with both on a starting guess that a learned potential had relaxed and DFT hadn't."]}}